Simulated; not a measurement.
{"formula": "CdS", "space_group": "P6_3mc", "property": "point defect", "of": {"defect": "Cl on S's site", "site": ["S", "2a", 0, 0, 0.1252]}, "method": {"name": "HSE06 supercell at one k-point, with the atoms held where r²SCAN+rVV10 left them after a search in PBEsol, and corrected for its size", "program": "VASP 6.6.1, with our DFT code for the band gap and the permittivities, and pydefect 0.10.1 for the correction"}, "notes": ["Charges from +1 to −1 were calculated, in a supercell of 84 atoms whose images lie 11.0 Å apart. There, at one mean-value k-point, away from Γ, VASP relaxed 13 defect structures with PBEsol, and then, with r²SCAN+rVV10, the best at each charge that the defect held. A relaxation stops, often at its first step in the second functional, once it is predicted to gain under 4 meV more in the first or 8 meV in the second, and that gain is counted. One that runs out of steps may have up to 50 meV left. The size correction (after Kumagai and Oba) uses a static permittivity of 8.8 to 8.9 by axis. Of three sites it is on the one that is lowest at a charge of +1, by 0.01 and 0.02 eV in PBEsol. Its other charges were started only there, and on another site its levels may differ.", "Only the nearest neighbours are listed, so longer bonds may be left out.", "A shallow level's depth isn't the hybrid's own, since the model takes its mass and permittivity from the study in r²SCAN.", "The remaining notes are on the crystal's structure and ground state.", "A crystal with this formula and space group has been made, but this one began from another, predicted structure, and needn't have the same arrangement of atoms.", "The gap in r²SCAN+rVV10 is typically 20 to 30% too narrow, by our tests."], "structure": {"cell": {"a": 4.139, "c": 20.245}, "sites": [["Cd", "2a", 0, 0, 0], ["Cd", "2b", "1/3", "2/3", 0.1665], ["Cd", "2b", "1/3", "2/3", 0.8332], ["S", "2a", 0, 0, 0.1252], ["S", "2b", "1/3", "2/3", 0.2917], ["S", "2b", "1/3", "2/3", 0.9584]], "relaxed_in": "r²SCAN+rVV10", "starting_structure": "a calculated one from the Alexandria database"}, "values": {"host_band_gap_eV": 2.17, "stable_charges": [1, 0], "transition_levels": [{"charges": "+1/0", "above_valence_band_eV": 2.14, "below_conduction_band_eV": 0.03, "kind": "shallow donor"}]}, "ground_state": {"method": "r²SCAN+rVV10", "program": "our DFT code", "energy_above_hull_meV_per_atom": 0, "magnetic_order": "none"}, "notes_on_the_results": {"notes": ["VASP then ran HSE06 on two of the defect's structures and on the perfect cell, with the atoms held. Those are the states that were stable in r²SCAN or might become so, and the hybrid hasn't tested any other charge. The valence-band top is the perfect cell's highest level, moved by r²SCAN's step from its k-point to the true top, and the gap of 2.2 eV is HSE06's by our DFT code.", "As the Fermi level rises through the gap, the defect's charge goes from +1 to 0. (+1/0) is shallow: no deeper state of its electron was found, and a hydrogen-like model with a calculated band mass of 0.16 free-electron masses binds it by roughly 0.028 eV. No negative state was found to be stable in the gap.", "Counting from the valence-band top, the study from r²SCAN+rVV10's energies, in the same gap, has (+1/0) shallow, about 0.028 eV from the conduction-band bottom by a hydrogen-like model.", "At a charge of +1, it has 4 Cd at 2.75 to 2.77 Å, where S had 4 Cd at 2.53 Å.", "At a charge of −1 the extra electrons spread widely from each of the search's usual starting structures that settled in PBEsol, whose conduction band lies too low. So four distorted starting structures were relaxed again at a k-point where that band lies 0.60 eV higher. The lowest structure that kept those electrons localised was relaxed in r²SCAN+rVV10 at the usual k-point, and kept them there too."], "on_the_method": {"known_error": "Twenty donors' levels were 0.13 eV from measured ones on average, but the eight deeper than 0.1 eV were 0.3 off and the worst 1.2."}}, "run_times": {"this_property": ["Our DFT code, r²SCAN single point, 2 runs (12 atoms): 14 s (72 k-points) and 17 s (162 k-points) on 4 vCPUs (Intel Xeon).", "Our DFT code, r²SCAN single point with band energies, 2 runs (12 atoms, 72 k-points): 14 s (bands at 3 k-points) and 25 s (bands at 32 k-points) on 4 vCPUs (Intel Xeon).", "Our DFT code, HSE06 single point (12 atoms, 72 k-points): 48 s on 16 vCPUs (AMD EPYC).", "Our DFT code, r²SCAN single point with band energies (12 atoms, 98 k-points, bands at 4 k-points): 17 s on 4 vCPUs (AMD EPYC).", "Our DFT code, r²SCAN DFPT Γ-point phonons, permittivity and Born charges with their ground state (12 atoms, 98 k-points, 200-point k-mesh for the density and further k-points of its own for the field's response): 59 s on 16 vCPUs (AMD EPYC).", "pydefect, finite-size charge corrections, 14 runs: 2 to 3 s each on 4 vCPUs, summing to 32 s.", "Its runs, timed or not, include those on the perfect crystal, and the semilocal search for the defect's structures."]}}